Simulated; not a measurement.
{"material": "amorphous SiO₂/largely crystalline HfO₂ with an oxide layer of 75% Na and 25% Sn", "family": "dipole layers between amorphous silica and largely crystalline hafnia", "design": {"dopant": "Sn", "codopant": "Na", "share": 75}, "added_cations_1e14_per_cm2": {"Na": 5.44, "Sn": 1.81}, "method": "Learned potentials made this structure. NEP89 quenched the two films, and PET-MAD relaxed them, and then, with every mass set to 25 u, melted the middle of the stack at 5000 K, held it at 3200 K for 4.5 ps, cooled it to 1400 K in 9 ps and then to 100 K, and relaxed it. r²SCAN at 500 eV (PAW, Γ point, dipole correction) then relaxed it for up to 12 steps, towards 0.12 eV/Å. Atoms tagged 0 stayed where the potentials put them, and those tagged 2 moved as one body. The undoped stacks' and crystalline oxides' values were calculated beforehand in the DFT code, with the same PAW files. A threshold shift is the vacuum step of a blank, which is the same stack with a layer of HfO₂, less this stack's.", "check_against_measurements": "This method missed its check: for six elements, differences between mean shifts were 0.32 V off, where 0.25 was allowed and predicting no change gives 0.44. That supports a large change's direction, and not its size. The other quantities are unchecked. No measured shift was compared for Na. No measured shift was compared for Sn.", "limits": "There is no silicon channel, gate metal or fixed charge, and the layer was put at the interface by hand. The potentials have no explicit long-range electrostatics. PET-MAD's energies favour large dipoles more than r²SCAN's do, so it probably exaggerates differences between layers. The slab's free faces can set its gap. The melt's height is fixed by an assumed volume for each oxide, which the added thickness mostly repeats.", "note": "This is one small glass. Its step scatters from glass to glass by 0.6 to 1.2 V, depending on the layer, so only the mean of many is a prediction. A state's shares are as the DFT code divides it among the atoms, and another division would give other shares.", "zero_of_the_shifts": "The blank only adds HfO₂ to HfO₂, which should shift nothing, yet its vacuum step lies 0.26 ± 0.05 V from that of the stack with no layer, for an unknown cause. So the zero of these shifts is unsure by about that much, and those from the blank were mostly more negative than the measured ones.", "threshold_shift_of_all_cells_V": {"mean": -1.238, "standard_error": 0.077, "cells": 121, "mean_from_the_stack_with_no_layer": -0.966}, "r2SCAN": {"vacuum_step_hafnia_less_silica_eV": -0.207, "slab_gap_eV": 3.764, "highest_filled_state_shares": {"Si": 0.0, "O": 0.95, "Hf": 0.04, "Na": 0.0, "Sn": 0.0}, "lowest_empty_state_shares": {"Si": 0.12, "O": 0.61, "Hf": 0.04, "Na": 0.06, "Sn": 0.17}, "threshold_shift_V": -1.625, "largest_force_left_eV_per_angstrom": 0.085, "dopants": {"Na": {"effective_coordination_number": 4.33, "oxygen_bond_angstrom": 2.375, "share_of_its_oxygens_on_Si": 0.5, "share_of_its_oxygens_on_Hf": 0.77}, "Sn": {"effective_coordination_number": 5.19, "oxygen_bond_angstrom": 2.018, "share_of_its_oxygens_on_Si": 0.18, "share_of_its_oxygens_on_Hf": 0.91}}, "Si_O_Si_bridges": 42, "oxygens_on_one_Si": 12, "O_O_bonds": 0}, "structure_from_the_learned_potentials": {"cell_angstrom": [10.5, 10.5, 29.0], "elements": "Si O O O O Si O Si O O O O O O O O Si O O O O Si Si O Si Si Si Si O O O O O O O O O Si O O O Si Si O O O Si O Si Si Si Si O O Si O O O O O O O Si Si O O Si Si O Si O O Hf O O O Hf O O Hf O Hf Hf Hf O O O Hf Hf Hf O O O O O O O O O O O Hf O Hf Hf O O O Hf Hf O Hf O Hf O O O O O Hf Hf O O O O O Hf O O O O Hf Hf O Hf O O O O O O O Hf Hf O O Na O Sn Na Na Na Na O O Sn Na O O", "tags": "111110011001101000000000011101110111111111001001100110110110101100000001212111111121211212121212122122221121111111212222212221112212211122221222111111111111111", "positions_angstrom": [[1.653, 9.511, 11.683], [5.88, 3.894, 11.624], [8.896, 10.34, 14.409], [2.239, 7.954, 11.611], [4.066, 0.362, 10.486], [8.188, 0.898, 7.132], [1.486, 5.811, 5.483], [3.815, 1.027, 11.917], [1.565, 5.531, 12.674], [5.612, 6.841, 7.479], [10.018, 4.666, 8.742], [8.237, 3.442, 10.67], [0.111, 3.637, 11.652], [2.063, 1.444, 8.103], [8.504, 8.553, 10.891], [3.98, 1.221, 6.154], [5.26, 0.381, 6.725], [0.76, 6.857, 7.798], [5.217, 0.581, 8.325], [10.128, 4.132, 6.235], [8.543, 2.496, 7.458], [6.962, 6.324, 8.278], [1.515, 7.2, 6.392], [6.756, 0.891, 6.319], [4.861, 9.972, 9.433], [2.3, 6.287, 11.428], [9.616, 2.539, 10.985], [9.92, 0.324, 13.199], [9.312, 0.175, 6.157], [3.556, 2.664, 11.897], [7.485, 5.96, 11.774], [3.755, 5.497, 11.443], [3.102, 7.544, 6.605], [0.226, 9.603, 12.475], [5.062, 0.729, 12.882], [2.569, 0.133, 12.479], [6.242, 9.441, 10.092], [10.488, 5.066, 12.537], [1.486, 10.174, 10.215], [10.39, 1.724, 9.749], [6.55, 5.347, 9.513], [5.156, 10.333, 14.268], [1.259, 4.335, 6.196], [4.125, 8.691, 8.74], [1.634, 5.847, 10.019], [7.865, 5.227, 7.412], [2.407, 1.551, 6.472], [8.466, 7.644, 13.461], [2.109, 9.654, 18.788], [0.943, 5.465, 8.619], [9.067, 4.085, 7.491], [7.722, 9.11, 9.522], [6.18, 9.115, 13.963], [0.387, 9.993, 8.022], [8.585, 7.232, 11.92], [9.789, 4.759, 13.906], [1.448, 0.438, 5.776], [9.204, 1.346, 12.084], [4.372, 4.361, 13.745], [7.754, 7.709, 8.71], [0.4, 1.261, 14.109], [8.077, 10.421, 8.477], [7.108, 4.654, 10.863], [4.354, 4.139, 12.162], [0.643, 8.482, 5.839], [5.111, 9.277, 6.4], [0.287, 9.986, 6.398], [4.492, 8.036, 7.283], [2.027, 2.975, 5.739], [0.948, 0.635, 9.023], [1.867, 4.512, 7.699], [9.476, 0.366, 17.529], [8.558, 9.873, 21.979], [4.438, 1.7, 17.762], [4.677, 9.866, 23.465], [5.94, 4.049, 16.29], [10.058, 1.198, 19.395], [3.88, 9.687, 15.048], [6.217, 3.413, 19.2], [2.51, 6.512, 17.818], [3.062, 6.1, 15.936], [5.016, 8.079, 19.336], [0.723, 1.112, 23.076], [7.677, 9.832, 18.157], [7.443, 1.124, 21.696], [3.394, 4.413, 17.844], [7.012, 6.738, 15.886], [5.975, 1.119, 23.089], [7.699, 8.474, 15.162], [3.315, 6.357, 21.985], [6.473, 9.449, 16.541], [1.868, 9.859, 23.503], [7.026, 8.115, 19.061], [4.677, 6.361, 23.467], [8.846, 6.196, 19.718], [1.87, 6.356, 23.504], [7.105, 1.34, 18.182], [7.123, 6.373, 23.517], [1.872, 2.858, 23.503], [3.496, 6.391, 19.746], [4.727, 4.616, 21.502], [0.726, 8.11, 23.08], [4.724, 1.114, 21.504], [0.724, 4.609, 23.079], [2.403, 2.453, 17.801], [3.354, 9.519, 19.846], [4.68, 2.868, 23.458], [0.585, 2.498, 16.818], [4.067, 4.358, 15.749], [4.597, 10.336, 16.883], [1.573, 8.236, 18.21], [7.666, 6.583, 17.886], [5.776, 6.121, 18.621], [9.985, 4.538, 19.326], [9.97, 1.124, 21.492], [3.68, 2.819, 19.886], [9.975, 8.118, 21.496], [4.728, 8.109, 21.507], [9.928, 9.873, 23.45], [5.974, 4.619, 23.092], [8.561, 6.372, 21.985], [5.602, 10.08, 18.938], [7.446, 8.121, 21.699], [7.123, 2.87, 23.511], [7.12, 9.87, 23.509], [0.925, 2.797, 19.283], [5.414, 1.553, 19.48], [8.687, 10.129, 19.895], [2.197, 1.109, 21.688], [9.929, 6.367, 23.458], [8.859, 2.869, 19.815], [8.559, 2.873, 21.981], [3.313, 9.86, 21.986], [4.12, 8.242, 17.57], [7.299, 3.144, 17.327], [8.617, 4.668, 17.663], [9.972, 4.621, 21.496], [2.201, 8.108, 21.695], [7.445, 4.626, 21.701], [2.197, 4.609, 21.69], [0.817, 5.519, 18.14], [9.931, 2.869, 23.452], [5.976, 8.116, 23.094], [3.313, 2.861, 21.981], [9.929, 6.345, 11.641], [8.709, 8.234, 17.115], [10.457, 4.644, 16.032], [2.893, 2.846, 15.816], [9.872, 1.32, 15.843], [1.894, 2.814, 13.737], [7.088, 1.866, 13.876], [10.14, 8.163, 19.314], [7.63, 5.281, 14.29], [2.497, 0.236, 17.61], [8.317, 2.518, 15.701], [4.665, 4.637, 19.412], [4.616, 7.576, 15.284], [0.906, 10.284, 19.624], [5.556, 0.968, 15.357]]}, "structure_after_r2SCAN": {"cell_angstrom": [10.5, 10.5, 29.0], "elements": "Si O O O O Si O Si O O O O O O O O Si O O O O Si Si O Si Si Si Si O O O O O O O O O Si O O O Si Si O O O Si O Si Si Si Si O O Si O O O O O O O Si Si O O Si Si O Si O O Hf O O O Hf O O Hf O Hf Hf Hf O O O Hf Hf Hf O O O O O O O O O O O Hf O Hf Hf O O O Hf Hf O Hf O Hf O O O O O Hf Hf O O O O O Hf O O O O Hf Hf O Hf O O O O O O O Hf Hf O O Na O Sn Na Na Na Na O O Sn Na O O", "tags": "111110011001101000000000011101110111111111001001100110110110101100000001212111111121211212121212122122221121111111212222212221112212211122221222111111111111111", "positions_angstrom": [[1.741, 9.614, 11.692], [5.958, 4.015, 11.687], [9.093, 10.61, 14.402], [2.326, 8.058, 11.572], [4.029, 0.378, 10.424], [8.188, 0.898, 7.132], [1.486, 5.811, 5.483], [3.855, 1.174, 11.798], [1.664, 5.638, 12.597], [5.612, 6.841, 7.479], [10.018, 4.666, 8.742], [8.29, 3.528, 10.675], [0.207, 3.78, 11.529], [2.063, 1.444, 8.103], [8.572, 8.645, 10.843], [3.98, 1.221, 6.154], [5.26, 0.381, 6.725], [0.76, 6.857, 7.798], [5.217, 0.581, 8.325], [10.128, 4.132, 6.235], [8.543, 2.496, 7.458], [6.962, 6.324, 8.278], [1.515, 7.2, 6.392], [6.756, 0.891, 6.319], [4.861, 9.972, 9.433], [2.391, 6.397, 11.353], [9.7, 2.654, 10.933], [10.106, 0.54, 13.192], [9.312, 0.175, 6.157], [3.585, 2.803, 11.667], [7.586, 6.075, 11.74], [3.852, 5.624, 11.331], [3.102, 7.544, 6.605], [0.344, 9.748, 12.523], [5.176, 0.99, 12.674], [2.645, 0.28, 12.433], [6.242, 9.435, 10.082], [10.588, 5.19, 12.436], [1.491, 10.206, 10.211], [10.418, 1.783, 9.699], [6.562, 5.371, 9.525], [5.358, 10.666, 14.089], [1.259, 4.335, 6.196], [4.125, 8.691, 8.74], [1.685, 5.902, 9.976], [7.865, 5.227, 7.412], [2.407, 1.551, 6.472], [8.612, 7.802, 13.407], [2.296, 10.164, 18.587], [0.943, 5.465, 8.619], [9.067, 4.085, 7.491], [7.728, 9.124, 9.509], [6.423, 9.492, 13.784], [0.387, 9.993, 8.022], [8.684, 7.347, 11.884], [9.916, 4.888, 13.818], [1.448, 0.438, 5.776], [9.354, 1.501, 12.066], [4.224, 4.401, 13.638], [7.754, 7.709, 8.71], [0.592, 1.532, 14.054], [8.077, 10.421, 8.477], [7.174, 4.747, 10.884], [4.38, 4.243, 12.062], [0.643, 8.482, 5.839], [5.111, 9.277, 6.4], [0.287, 9.986, 6.398], [4.492, 8.036, 7.283], [2.027, 2.975, 5.739], [0.948, 0.635, 9.023], [1.867, 4.512, 7.699], [9.632, 0.617, 17.35], [8.773, 10.424, 21.773], [4.618, 2.211, 17.551], [4.892, 10.417, 23.259], [6.083, 4.43, 16.01], [10.222, 1.745, 19.112], [4.092, 10.024, 14.875], [6.402, 3.929, 18.97], [2.705, 7.022, 17.62], [3.309, 6.531, 15.746], [5.19, 8.594, 19.16], [0.938, 1.662, 22.87], [7.836, 10.296, 17.983], [7.658, 1.675, 21.49], [3.6, 4.907, 17.703], [7.131, 7.141, 15.796], [6.19, 1.67, 22.884], [7.885, 8.826, 15.048], [3.53, 6.908, 21.779], [6.652, 9.898, 16.348], [2.083, 10.41, 23.297], [7.195, 8.614, 18.914], [4.892, 6.911, 23.261], [9.071, 6.72, 19.521], [2.085, 6.907, 23.298], [7.32, 1.838, 17.991], [7.338, 6.923, 23.311], [2.087, 3.408, 23.297], [3.674, 6.919, 19.543], [4.942, 5.167, 21.296], [0.94, 8.66, 22.874], [4.938, 1.665, 21.298], [0.939, 5.16, 22.873], [2.56, 2.921, 17.807], [3.544, 10.048, 19.639], [4.895, 3.419, 23.252], [0.52, 2.691, 17.137], [4.136, 4.726, 15.636], [4.76, 10.8, 16.689], [1.752, 8.737, 18.046], [7.864, 7.05, 17.776], [5.959, 6.627, 18.48], [10.217, 5.042, 19.146], [10.185, 1.674, 21.286], [3.891, 3.326, 19.68], [10.19, 8.668, 21.29], [4.942, 8.659, 21.301], [10.142, 10.423, 23.244], [6.189, 5.17, 22.886], [8.776, 6.923, 21.779], [5.765, 10.592, 18.713], [7.66, 8.671, 21.493], [7.338, 3.421, 23.306], [7.335, 10.421, 23.303], [1.174, 3.434, 19.28], [5.616, 2.056, 19.267], [8.872, 10.678, 19.695], [2.412, 1.66, 21.482], [10.144, 6.918, 23.252], [9.048, 3.409, 19.584], [8.774, 3.424, 21.775], [3.528, 10.411, 21.78], [4.294, 8.722, 17.388], [7.478, 3.64, 17.132], [8.808, 5.153, 17.447], [10.187, 5.172, 21.29], [2.416, 8.658, 21.489], [7.66, 5.176, 21.495], [2.412, 5.159, 21.484], [1.03, 6.002, 17.896], [10.146, 3.42, 23.246], [6.191, 8.667, 22.888], [3.528, 3.411, 21.775], [10.022, 6.47, 11.554], [8.876, 8.638, 16.955], [10.761, 4.942, 15.912], [2.662, 3.443, 15.838], [10.019, 1.661, 15.754], [2.043, 3.157, 13.648], [7.185, 2.367, 13.744], [10.301, 8.737, 19.1], [7.851, 5.569, 14.382], [2.713, 0.708, 17.387], [8.52, 2.914, 15.549], [4.867, 5.158, 19.239], [4.922, 7.968, 15.244], [1.127, 10.894, 19.385], [5.683, 1.387, 15.123]]}, "run_times": ["melt and quench of 2 cells with the learned potential PET-MAD, 64 runs (159 atoms): 3,221 to 5,228 s each on 4 vCPUs (AMD EPYC, Intel Xeon).", "r²SCAN relaxation, 124 runs (159 atoms): 97 to 925 s each on 16 vCPUs (AMD EPYC, Intel Xeon).", "HSE06 single point, 4 runs (159 atoms): 355 to 766 s each on 16 vCPUs (AMD EPYC, Intel Xeon)."]}